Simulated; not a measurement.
{"formula": "CaBiO2F", "space_group": "P2_1/m", "property": "surface energy and band edges", "of": {"face": "(1 0 0)", "termination": "F, with CaBi at 1.39 Å beneath it as cut"}, "method": {"name": "r²SCAN on a slab, with HSE06 for the band edges that are marked so", "program": "dft", "known_error": "In our tests on ten faces, ionisation energies were on average 0.4 eV off in HSE06 and 0.8 in r²SCAN, and up to 1.1 and 1.7 too low (MgO), and seven faces' affinities 0.3 and 0.4 eV off on average, and up to 0.9 and 1.2; the surface energy is untested."}, "notes": ["The cut breaks 6.4 Ca–F (2.29 Å) bonds per nm², for the two new faces together.", "The slab is bare and stoichiometric. A learned potential (PET-OMat) chose its cut and starting positions, from which r²SCAN relaxed it, with its middle held. A reconstruction may have been missed.", "The remaining notes are on the crystal's structure and ground state.", "With spin–orbit coupling a gap in r²SCAN is usually too narrow, so it needn't be nearer the real one than the gap without."], "values": {"surface_energy_J_per_m2": 0.39, "ionisation_energy_eV": 5.94, "electron_affinity_eV": 2.98, "ionisation_energy_hse06_eV": 6.31, "electron_affinity_hse06_eV": 2.8, "gap_at_face_eV": 2.97, "tensile_surface_stress_averaged_over_directions_N_per_m": 0.5, "outer_atoms_move_out_from_slab_middle_A": {"F": -0.33}}, "structure": {"cell": {"a": 6.124, "b": 3.955, "c": 7.905, "beta": 118.42}, "sites": [["Ca", "2e", 0.2131, 0.25, 0.4583], ["Bi", "2e", 0.2148, 0.25, 0.9563], ["O", "2e", 0.9637, 0.25, 0.0864], ["O", "2e", 1.0362, 0.25, 0.6611], ["F", "2e", 0.5271, 0.25, 0.3781]], "relaxed_in": "r²SCAN", "starting_structure": "a calculated one from the Open Quantum Materials Database", "slab": {"atoms": 40, "thickness_A": 21.5, "surface_cell": {"a": 3.96, "b": 7.91, "gamma": 90.0}}}, "ground_state": {"method": "r²SCAN", "program": "dft", "energy_above_hull_meV_per_atom": 51, "magnetic_order": "none"}, "notes_on_the_results": {"notes": ["The values leave out spin–orbit coupling, which takes the crystal's gap from 2.97 to 2.84 eV, and can move both band edges.", "The remaining notes are on the crystal's structure and ground state.", "Without spin–orbit coupling, a wide gap in r²SCAN of an oxide of Bi is typically within about 10% of the measured edge of absorption."]}, "run_times": {"this_property": ["The learned potential PET-OMat, first guess at the structure, which DFT may not use (10 atoms): 11 s on 4 vCPUs (AMD EPYC).", "The learned potential PET-OMat, screening and relaxations of candidate slabs, 3 runs (at most 128 atoms): from 45 s (1 face) to 5.0 min (14 faces) on 16 vCPUs, summing to 6.8 min.", "r²SCAN relaxation in a fixed cell, 6 runs (15 k-points, cell with vacuum): from 9 s (20 atoms, 5 steps) to 47 s (40 atoms, 8 steps) on 16 vCPUs, summing to 2.0 min.", "r²SCAN single point, 5 runs (cell with vacuum): from 9 s (30 atoms, 18 k-points) to 35 s (40 atoms, 18 k-points) on 16 vCPUs, summing to 84 s.", "r²SCAN single point, 7 runs: from 15 s (10 atoms, 90 k-points) to 55 s (30 atoms, 8 k-points, cell with vacuum) on 4 vCPUs, summing to 3.4 min.", "r²SCAN single point with band energies, 3 runs (bands at 26 k-points, cell with vacuum): from 19 s (30 atoms, 24 k-points) to 36 s (40 atoms, 18 k-points) on 16 vCPUs (AMD EPYC), summing to 87 s.", "r²SCAN single point with band energies, 2 runs (10 atoms, 48 k-points, bands at 1 k-point): 6 to 9 s each on 4 vCPUs (AMD EPYC).", "HSE06 single point with band energies (10 atoms, 48 k-points, bands at 5 k-points): 11 s on 16 vCPUs (AMD EPYC).", "HSE06 single point, 3 runs (8 k-points, cell with vacuum): from 13 s (20 atoms) to 96 s (30 atoms) on 16 vCPUs, summing to 3.1 min.", "Together these used 4.2 vCPU-hours.", "These runs were for 3 cuts of its faces together."]}}